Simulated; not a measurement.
{"formula": "NaAg2RuBr8", "space_group": "P2/m", "property": "electric field gradients and quadrupole couplings", "method": {"name": "r²SCAN+rVV10", "program": "dft", "known_error": "In our tests on 74 crystals, none a known magnet or with a U, 83 quadrupole couplings lay typically 10% from the measured ones, but small ones can be far off, and in four salts with nearly degenerate d orbitals Fe's Mössbauer splittings were mostly 1.6 to 3 times too large."}, "notes": ["The gradients are for atoms at rest. Vzz is the tensor's principal value of largest size. A coupling is the size of eQVzz/h, for the isotope's tabulated quadrupole moment Q (Stone, IAEA, INDC(NDS)-0833, 2021). A site's number counts its element's sites in the structure's order.", "The gradients are those of the magnetic state, whose order, uneven filling of the orbitals or slight distortion can give a site a gradient or an asymmetry that the structure's symmetry forbids. Where it makes a site's atoms differ, the largest is given. An NQR line leaves out the hyperfine field of that order, which would split it.", "The remaining notes are on the crystal's structure and ground state.", "Without a U, r²SCAN+rVV10 can turn an insulating oxide or halide with moments into a metal.", "r²SCAN+rVV10 can give a metal moments that are too large, or that the real one lacks, and can choose the wrong order."], "caution": "Some of these results are doubtful; see the notes after them.", "values": {"sites": {"Na": {"Vzz_1e21_V_per_m2": 0.41, "asymmetry": 0.4, "isotope": "23Na", "quadrupole_coupling_size_MHz": 1.03, "highest_NQR_line_MHz": 0.527}, "Ag": {"Vzz_1e21_V_per_m2": -1.99, "asymmetry": 0.34}, "Ru": {"Vzz_1e21_V_per_m2": 10.2, "asymmetry": 0.91, "isotope": "101Ru", "quadrupole_coupling_size_MHz": 114, "highest_NQR_line_MHz": 30.6}, "Br1": {"Vzz_1e21_V_per_m2": -21.2, "asymmetry": 0.51, "Vzz_axis": "towards a neighbouring Na", "isotope": "79Br", "quadrupole_coupling_size_MHz": 158, "highest_NQR_line_MHz": 82.5}, "Br2": {"Vzz_1e21_V_per_m2": 22.6, "asymmetry": 0.51, "Vzz_axis": "towards a neighbouring Ru", "isotope": "79Br", "quadrupole_coupling_size_MHz": 169, "highest_NQR_line_MHz": 88.0}, "Br3": {"Vzz_1e21_V_per_m2": 33.5, "asymmetry": 0.13, "Vzz_axis": "towards a neighbouring Ru", "isotope": "79Br", "quadrupole_coupling_size_MHz": 250, "highest_NQR_line_MHz": 125}}}, "structure": {"cell": {"a": 6.423, "b": 7.982, "c": 6.822, "beta": 113.11}, "sites": [["Na", "1a", 0, 0, 0], ["Ag", "2k", 0, 0.2355, 0.5], ["Ru", "1b", 0, 0.5, 0], ["Br", "2m", 0.2695, 0, 0.7475], ["Br", "2n", 0.2198, 0.5, 0.7688], ["Br", "4o", 0.2593, 0.2842, 0.2323]], "relaxed_in": "r²SCAN+rVV10", "starting_structure": "a calculated one from the Alexandria database"}, "ground_state": {"method": "r²SCAN+rVV10", "program": "dft", "energy_above_hull_meV_per_atom": 10, "magnetic_order": "antiferromagnetic"}, "notes_on_the_results": {"notes": ["By Löwdin's projections, Br1's p orbital along the axis of Vzz holds 1.94 electrons, and the two across it 1.76 each on average; Br2's p orbital along the axis of Vzz holds 1.61 electrons, and the two across it 1.82 each on average; Br3's p orbital along the axis of Vzz holds 1.59 electrons, and the two across it 1.88 each on average. These counts move charge from anions to cations, so they compare only between sites with like neighbours, and to about 0.03 electron. In our tests such counts followed large changes of a gradient, but not always those of about 10%.", "At Na, Ag and Ru, a coarser mesh of k-points may change the gradient by up to a quarter, or by 0.04 × 10²¹ V/m² where it is small.", "Where the asymmetry is near 1, Vzz's sign and axis say little.", "The remaining notes are on the crystal's structure and ground state.", "The ground state leaves out spin–orbit coupling, which is strong on Ru, and can change or remove the moments, and with them the order and any gap."]}, "run_times": {"this_property": ["r²SCAN+rVV10 single point with electric field gradients, 2 runs (24 atoms, spin-polarised): 1.9 min (144 k-points) and 3.8 min (320 k-points) on 16 vCPUs (Intel Xeon).", "r²SCAN+rVV10 single point (24 atoms, 168 k-points, spin-polarised): 4.0 min on 16 vCPUs (Intel Xeon).", "Together these used 2.6 vCPU-hours."]}}